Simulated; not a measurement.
{"formula": "Y2Te3", "space_group": "R-3", "property": "refractive index and optical absorption", "method": {"name": "r²SCAN+rVV10 by independent particles, moved to HSE06's gap, without excitons, local fields, phonons or spin–orbit coupling", "program": "dft", "known_error": "In our tests on 54 crystals with direct gaps over 1.2 eV, it missed the refractive index measured below the gap by 3% on average, while Abbe numbers were about a quarter too high, and absorption near the edge was often only half the measured."}, "notes": ["If p, d or f levels of Te form a band edge, spin–orbit coupling mixes them, which can brighten a weak or forbidden transition, though not one that parity forbids.", "The onsets share the error of HSE06's gap. In our tests on 150 semiconductors to which it gave 1 to 4 eV, HSE06 missed the measured gap by 0.3 eV on average, and was up to about 1 eV too narrow in ionic ones.", "The remaining notes are on the crystal's structure and ground state.", "The gap in r²SCAN+rVV10 is typically 20 to 30% too narrow, by our tests.", "With spin–orbit coupling a gap in r²SCAN+rVV10 is usually too narrow, so it needn't be nearer the real one than the gap without."], "caution": "Some of these results are doubtful; see the notes after them.", "structure": {"cell": {"a": 7.543, "c": 21.632}, "sites": [["Y", "3a", 0, 0, 0], ["Y", "3b", 0, 0, 0.5], ["Y", "6c", 0, 0, 0.1758], ["Te", "18f", 0.0048, 0.3471, 0.7513]], "relaxed_in": "r²SCAN+rVV10", "starting_structure": "a calculated one from the Open Quantum Materials Database"}, "values": {"refractive_index_at_long_wavelengths": 2.8, "electronic_permittivity": 7.84, "refractive_index_at_589_nm": 3.5, "refractive_index_at_589_nm_by_polarisation": {"across c": 3.45, "along c": 3.6}, "birefringence_at_long_wavelengths": 0.032, "birefringence_at_589_nm": 0.157, "abbe_number": null, "onset_of_direct_absorption_at_1_per_μm_eV": 1.97, "onset_above_band_gap_eV": 0.37, "onset_of_direct_absorption_at_10_per_μm_eV": 2.3, "direct_absorption_at_589_nm_per_μm": 3.4, "efficiency_of_an_ideal_solar_cell_0.5_μm_thick_by_direct_absorption_percent": 19.0}, "ground_state": {"method": "r²SCAN+rVV10", "program": "dft", "energy_above_hull_meV_per_atom": 24, "magnetic_order": "none"}, "notes_on_the_results": {"notes": ["Every transition is moved up by 0.38 eV, which makes the least direct gap 1.84 eV, as in HSE06. The band gap in HSE06 is 1.60 eV, and without phonons nothing is absorbed between the two.", "The transition across r²SCAN+rVV10's least direct gap, at Γ, is weak: its Kane energy 2|p|²/m is 0.98 eV, as a mean over polarisations (1.5 across c and 0.00 along c). That is summed over the 2 transitions within about 0.03 eV of the lowest. The first transition at that point whose mean Kane energy is 1 eV or more lies 0.13 eV higher.", "The polarisations' onsets lie close together: their spread, from where one reaches 1 per μm to where all do, is 0.03 eV.", "Up to 9 eV, the mean ε₂, smoothed by 0.1 eV, has peaks of 9.6 at 3.1 eV and 8.7 at 5.6 eV.", "Light of 589 nm lies above the direct gap, so the index there is the real part of a complex one, which we haven't tested and which can change fast with the wavelength. The mean index rises by 0.1974 from 656 to 486 nm, for an Abbe number of 12.7, which doesn't count, since the crystal absorbs at or near those wavelengths.", "Sunlight (AM1.5G) offers 25.6 mA/cm² above the band gap of 1.60 eV, of which a film 500 nm thick on a mirror, with no reflection at its front, absorbs 16.0 by direct transitions. With only the radiative loss of a perfect absorber with that gap, a film's efficiency would be 19.0%.", "Spin–orbit coupling, which is left out, narrows the least direct gap by 0.32 eV, and may move the onsets by as much. The absorption at 589 nm could then be much stronger. A solar cell's efficiency could be far from this one.", "The remaining notes are on the crystal's structure and ground state.", "The crystal lies 24 meV per atom above another structure of this formula, one from the Materials Project in space group Fddd."]}, "run_times": {"this_property": ["HSE06 single point with band energies (10 atoms, 50 k-points, bands at 2 k-points): 27 s on 16 vCPUs (AMD EPYC).", "r²SCAN+rVV10 single point with independent-particle optics (10 atoms, 4×4×4 k-mesh, 151 bands, k·p interpolation between the k-points): 63 s on 4 vCPUs (AMD EPYC).", "r²SCAN+rVV10 single point with independent-particle optics (10 atoms, 4×4×4 k-mesh, 1 k-point for the optics, 38 empty bands): 34 s on 4 vCPUs (AMD EPYC).", "Together these used 14 vCPU-minutes."]}}